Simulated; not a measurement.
{"title": "Diffusion of Ga through Ru₂Al₃, by Ru vacancies", "series": ["Ga in intermetallic compounds, on a host atom's site", "Guests in Ru₂Al₃, on the Ru site"], "method": "Plane-wave PAW DFT in our DFT code, in a neutral periodic cell of the ideal crystal, of fixed size, at 0 K, with no zero-point energy or spin–orbit coupling. The learned potential PET-MAD-S 1.6 proposed starting structures, and gives none of the values. r²SCAN relaxed them with quicker settings: a 2×2×2 k-mesh, a smearing of 0.2 eV, coarser grids, larger cores for a host's late metals, and plane waves that fade out around 390 eV. r²SCAN's energies are single points at those structures, on a 5×5×5 mesh (interpolated from a coarser one) with that cutoff at 450 eV and a search for lower electronic and magnetic states, and are extrapolated from a smearing of 0.1 eV to none. PBEsol, RPBE and optB86b-vdW gave single points on the coarse mesh, with spin only where r²SCAN has moments and with those structures stretched to each one's own lattice, and take r²SCAN's correction for the mesh.", "search": "The potential found 17 forms and tried 90 paths between them. r²SCAN then made 15 relaxations, screened the saddles that could matter by single points, and made 7 climbing-image elastic bands, from bent starts. No saddle's vibrations were calculated. The search allows one vacancy, within 5.5 Å of the guest, and at most one host atom on a wrong site, so it leaves out clusters of vacancies. This is diffusion through the perfect lattice, while in a real film grain boundaries are often much faster.", "definitions": "The migration barrier is the highest saddle of the lowest path found on which the guest can travel without end, over the defect's lowest form. The pair has to travel as a whole, so the vacancy must also get round the guest, or leave it and come back. A binding energy is positive where the two attract. The activation energies are the highest saddle over the lone guest on its site, with and without the cost of making the vacancy, and hold at low temperature while few guests are paired. But where a vacancy costs less than the binding energy, most guests on these sites are paired in equilibrium, so the one with equilibrium vacancies counts from the pair, and equals the migration barrier. Clusters aren't allowed for. A guest that prefers another sort of site has to pay that difference too. A removed host atom goes to a reservoir at either of two limits. Each is where the host meets that pure element (hexagonal close-packed Ru; face-centred cubic Al) or, if that comes first, where the other element's vacancies cost nothing. Each method has its own limits, which are named as in r²SCAN. These are outer bounds, which ignore antisites, the host's other compounds and any that the guest would form. A relaxation volume is by how much the defect would swell the crystal at a fixed shape (which the bulk modulus also assumes), and directions are on the conventional cell's three axes.", "known_errors": "Against measurements, the main method's activation energies with equilibrium vacancies, taken at a pure element's chemical potential or midway between the two and not at these records' narrower limits, were 51% off on average (2.25 eV, and at worst 101% too high, for Mo in MoSi₂) for 10 cases in TiC, ZrC, NbC, NiAl, MoSi₂, TiSi₂, CoSi₂ and TiN, and 9 were too high. That misses our mark for the values. The other functionals erred alike. The cell's size and the search's limits explain a part. The rest, which wasn't tested, is probably that real samples are off stoichiometry, and diffuse by clusters of defects or along boundaries. So diffusion in a real film may be many decades faster. The barrier wasn't checked apart from the other terms. In tests, a final mesh 1.6 times as dense moved 9 barriers by 0.01 eV on average (0.4% of their size, and 0.03 eV at most), and 21 vacancies' formation energies by 0.03 eV on average (1.4% of their size, and 0.13 eV at most). Cells of twice the size moved 14 barriers by 0.09 eV on average (3.0% of their size, and 0.39 eV at most), and 12 vacancies' formation energies by 0.07 eV on average (2.3% of their size, and 0.29 eV at most). VASP in our DFT code's place moved 7 barriers by 0.01 eV on average (0.3% of their size, and 0.02 eV at most), and 4 vacancies' formation energies by 0.01 eV on average (0.3% of their size, and 0.02 eV at most). The search can miss a lower path or form. Of 53 routes that a test searched again, twice as hard and with other potentials, 4 ended with a saddle or a resting form over 0.1 eV lower, and 2 with one that much higher, by up to 23% of the barrier. Binding energies are less sure in proportion. The denser mesh moved 7 of them by 0.03 eV on average (9% of their size, and 0.06 eV at most), and the larger cells moved 10 by 0.04 eV (10%, and 0.14 eV at most).", "doubts": ["Some of these results are doubtful; see the notes after them."], "host": {"name": "Ru₂Al₃", "structure": "Os₂Al₃ type", "space_group": "I4/mmm (139)", "r²SCAN lattice constants, Å": [3.077, 3.077, 14.287], "r²SCAN bulk modulus, GPa": 194, "supercell": "125 sites, at least 13.01 Å from their images", "formation energy, eV per atom": {"r²SCAN": -0.77, "PBEsol": -0.67, "RPBE": -0.67, "optB86b-vdW": -0.67}, "r²SCAN mean Bader charges, e": {"Ru": -2.96, "Al": 1.98}, "r²SCAN chemical potentials, in eV from the pure elements'": {"Ru-rich": {"Ru": 0.0, "Al": -1.28}, "Al-rich": {"Ru": -1.91, "Al": 0.0}}}, "values": {"migration barrier, eV": {"r²SCAN": 3.41, "PBEsol": 3.34, "RPBE": 3.09, "optB86b-vdW": 3.21}, "vacancy's formation energy, eV": {"against pure Ru": {"r²SCAN": 2.63, "PBEsol": 2.42, "RPBE": 2.33, "optB86b-vdW": 2.38}, "Ru-rich": {"r²SCAN": 2.63, "PBEsol": 2.42, "RPBE": 2.33, "optB86b-vdW": 2.38}, "Al-rich": {"r²SCAN": 0.71, "PBEsol": 0.74, "RPBE": 0.64, "optB86b-vdW": 0.71}}, "activation energy with equilibrium vacancies, eV": {"Ru-rich": {"r²SCAN": 5.58, "PBEsol": 5.32, "RPBE": 5.0, "optB86b-vdW": 5.15}, "Al-rich": {"r²SCAN": 3.66, "PBEsol": 3.64, "RPBE": 3.32, "optB86b-vdW": 3.48}}, "binding energy of the lowest pair, eV": {"r²SCAN": 0.46, "PBEsol": 0.44, "RPBE": 0.42, "optB86b-vdW": 0.44}, "activation energy at a fixed concentration of vacancies, eV": {"r²SCAN": 2.95, "PBEsol": 2.9, "RPBE": 2.67, "optB86b-vdW": 2.77}, "r²SCAN binding energy of a pair 5.3 Å apart, partly with the quicker settings, eV": 0.02, "the path's highest hop that moves the guest": {"in which": "the guest moves 3.37 Å", "its top over the lowest pair, eV": {"r²SCAN": 2.41, "PBEsol": 2.3, "RPBE": 2.11, "optB86b-vdW": 2.15}}, "directions": "That barrier is for travel within the (0 0 1) plane or any equivalent. A vacancy that goes further than 5.5 Å from the guest wasn't tried, and might open more directions at that barrier.", "migration barrier in all three dimensions (an upper bound), eV": {"r²SCAN": 6.57, "PBEsol": 6.39, "RPBE": 5.92, "optB86b-vdW": 6.1}, "agreement": "r²SCAN, PBEsol, RPBE and optB86b-vdW put the migration barrier from 3.09 to 3.41 eV, a spread of 9% of r²SCAN's value."}, "rates": {"about": "Each is log₁₀ of a rate in s⁻¹, as ν exp(−E/kT) with that functional's energy. ν is 4.1 THz, the frequency in a sine-shaped well of the limiting hop's r²SCAN height, length and mass. That leaves out the entropy and the number of equivalent hops, which can add two or more decades, and an error of 0.1 eV is 0.75 decades at 400 °C.", "one pair's passages over the highest saddle": {"100 °C": {"r²SCAN": -33.4, "PBEsol": -32.5, "RPBE": -29.1, "optB86b-vdW": -30.7}, "400 °C": {"r²SCAN": -12.9, "PBEsol": -12.4, "RPBE": -10.5, "optB86b-vdW": -11.4}, "800 °C": {"r²SCAN": -3.4, "PBEsol": -3.1, "RPBE": -1.9, "optB86b-vdW": -2.5}}}, "the lowest form, in r²SCAN": {"form": "The guest is on a site of Ru, 0.21 Å from its centre. Empty site: Ru (3.2 Å from the guest).", "guest's nearest atoms' distances, Å": {"Al": [2.64, 2.64, 2.67, 2.67, 2.7, 2.7, 2.81, 2.81, 3.14], "Ru": [2.71, 2.84, 2.98, 2.99]}, "guest's Bader charge, e": -0.89, "guest's Bader volume, Å³": 18.9, "guest's moment, μB": 0.0, "relaxation volume, Å³": 2.9, "atoms around the guest (x y z from it, Å)": "Al -1.46 1.61 1.49; Al -1.46 -1.61 1.49; Al -1.52 1.66 -1.44; Al -1.51 -1.67 -1.44; Al 1.79 -1.47 1.39; Al 1.79 1.47 1.39; Ru 0.15 0.00 -2.71; Al 1.74 1.65 -1.45; Al 1.74 -1.66 -1.45; Ru -2.84 0.00 0.16; Ru 0.16 2.97 0.16; Ru 0.16 -2.98 0.16; Al 0.19 0.00 3.13"}, "the highest saddle, in r²SCAN": {"on a hop in which": "an atom of Ru moves 3.04 Å", "that atom's nearest atoms' distances, Å": {"Al": [2.31, 2.33, 2.43, 2.44]}, "guest's nearest atoms' distances, Å": {"Al": [2.61, 2.63, 2.64, 2.67, 2.67, 2.69, 2.76, 2.8, 3.17], "Ru": [2.78, 2.81, 2.9, 3.03]}, "guest's Bader charge, e": -0.83, "guest's Bader volume, Å³": 18.2, "guest's moment, μB": 0.0, "relaxation volume, Å³": 7.6, "atoms around the guest (x y z from it, Å)": "Al -1.45 1.58 1.50; Al -1.40 -1.64 1.49; Al -1.49 1.62 -1.45; Al -1.47 -1.69 -1.46; Al 1.48 -1.52 1.62; Al 1.86 1.37 1.38; Al 1.63 -1.63 -1.51; Ru 0.17 -0.02 -2.77; Al 1.83 1.55 -1.43; Ru -2.81 -0.04 0.16; Ru 0.22 2.89 0.16; Ru 0.23 -3.02 0.14; Al 0.16 0.01 3.17"}, "path": {"about": "Energies here are r²SCAN's with the quicker settings, over form A, which is the lowest with the final ones. These hops can be repeated without end, and each round advances the guest by 2.18 Å along [1 -1 0] on average.", "forms": {"A": {"energy, eV": 0.0, "form": "The guest is on a site of Ru, 0.21 Å from its centre. Empty site: Ru (3.2 Å from the guest)."}, "B": {"energy, eV": 0.51, "form": "The guest is on a site of Ru, 0.11 Å from its centre. Empty site: Ru (4.3 Å from the guest)."}}, "hops": [{"from": "A", "to": "B", "in which": "an atom of Ru moves 3.04 Å", "top, eV": 3.31}, {"from": "B", "to": "A", "in which": "an atom of Ru moves 3.04 Å", "top, eV": 3.31}, {"from": "A", "to": "A", "in which": "the guest moves 3.37 Å", "top, eV": 2.41}]}, "notes_on_the_results": {"doubts": ["A host atom's hop limits the path, and atoms can take wrong sites well under its top. Cycles with two host atoms on wrong sites weren't tried, so the barrier is an upper bound."]}, "run_times": ["r²SCAN relaxation of the perfect supercell, in our DFT code (125 atoms): 48 s on 16 vCPUs (AMD EPYC).", "r²SCAN single points at the full cutoff, on the fine mesh with a search for lower electronic states, and on the coarse mesh, in our DFT code, 7 runs (124 to 125 atoms): 29 to 32 s each on one H100.", "single points in PBEsol, RPBE, optB86b-vdW, in our DFT code, 4 runs (124 to 125 atoms): 10 to 21 s each on one H100.", "relaxations of a reference crystal or molecule in each functional, in our DFT code, 8 runs (1 to 8 atoms): 5 to 183 s each on 8 vCPUs (AMD EPYC).", "a search for forms and paths with the learned potential PET-MAD-S 1.6, which only proposes structures (124 atoms): 2,575 s on 8 vCPUs (AMD EPYC).", "a stretch of the search for the lowest path, which is many r²SCAN relaxations and elastic bands, in our DFT code (124 atoms): 123 s on one H100.", "a search for single sites' forms with the learned potential PET-MAD-S 1.6, which only proposes structures, 2 runs (124 to 125 atoms): 111 to 248 s each on 4 vCPUs (AMD EPYC, Intel Xeon).", "r²SCAN relaxations of one site, in our DFT code, 2 runs (124 to 125 atoms): 60 to 99 s each on 8 vCPUs (AMD EPYC, AMD EPYC 9755)."]}